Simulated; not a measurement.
{"formula": "Ti3VRh2", "space_group": "P4/mmm", "property": "magnetic ground state among collinear orders", "method": {"name": "r²SCAN", "program": "dft", "known_error": "On metals of V to Ni other than oxides and halides in our tests, it told rightly whether a magnet has a net moment or is an antiferromagnet in 82 of 96, made strong magnets' net moments 14% too large on average, and gave moments to 13 of 22 that have no magnetic order. Its competing phases and elements may have used any of our builds. Put on one zero, their energies agreed within 0.13 meV per atom in nine of ten, but about one magnetic run in fifty ended in another state."}, "notes": ["The moments are spins alone, and a site's is that within a sphere whose radius is about 0.4 of its atom's shortest bond.", "A label such as Ti2 counts that element's sites, in the structure's order.", "Plain r²SCAN's moments in the antiferromagnetic metals that we tested were about right where the measured ones are large, but 1 to 2 μB too high where those are about 2 μB or less. Plain r²SCAN also gives moments, small or large, to many metals that have no magnetic order."], "caution": "Some of these results are doubtful; see the notes after them.", "values": {"magnetic_order": "antiferromagnetic", "kind_of_order_is_decided_in_this_method": true, "net_moment_μB_per_formula_unit": 0.0, "site_moments_μB": {"Ti2": [0.07, -0.07], "V": [1.3, -1.3]}, "list_of_orders": [{"order": "the ground state's order (spins opposed in half of the V–V pairs at 3.09 Å and all at 9.34 Å)", "energy_meV_per_magnetic_atom": -33}, {"order": "spins opposed in half of the V–V pairs at 3.09 Å and half at 9.34 Å", "energy_meV_per_magnetic_atom": -33}, {"order": "spins opposed in half of the V–V pairs at 3.09 Å and none at 9.34 Å", "energy_meV_per_magnetic_atom": -30}, {"order": "spins opposed in none of the V–V pairs at 3.09 Å and all at 9.34 Å", "energy_meV_per_magnetic_atom": -9.0}, {"order": "parallel spins", "energy_meV_per_magnetic_atom": 0}, {"order": "spins opposed in all of the V–V pairs at 3.09 Å and none at 9.34 Å", "energy_meV_per_magnetic_atom": 1.2}]}, "structure": {"cell": {"a": 3.097, "c": 9.302}, "sites": [["Ti", "1a", 0, 0, 0], ["Ti", "2g", 0, 0, 0.3346], ["V", "1d", 0.5, 0.5, 0.5], ["Rh", "2h", 0.5, 0.5, 0.1607]], "relaxed_in": "r²SCAN", "starting_structure": "a calculated one from the Alexandria database"}, "ground_state": {"method": "r²SCAN", "program": "dft", "energy_above_hull_meV_per_atom": 21}, "notes_on_the_results": {"notes": ["By their coarse meshes of k-points, the list's energies can be several meV off.", "Another structure of this formula, one built by analogy with a form of Ti₃VGa₂, in space group Cmmm, lies 18 meV per atom below the crystal.", "Spins are opposed in half of the V–V pairs at 3.10 Å and in half at 4.38 Å. The spins form (112) layers 2.0 Å apart, two up and two down.", "This is the lowest state found from ten collinear starts. The list's distances and energies, per V, are from rougher runs with fewer k-points, on the structure relaxed from parallel spins. With the two compared states relaxed and with the full k-points, this state lies 41 meV per V below parallel spins. The list leaves out further states, from +2.2 up.", "In its magnetic order, a distortion strains the crystal by up to 0.2% and shifts atoms by up to 0.03 Å, which is averaged out in the structure that is given."]}}